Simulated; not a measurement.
{"what": "Modifying a surface, as before an etch: added O, on Ge(100)-(2×1), with one H on each dimer atom", "coverage": "16 O atoms in the cell, which is 12.5 per nm², or 2 for each (1×1) cell of the unreconstructed face", "series": "The coverage changes, through 1, 2, 4, 8, 16 and 24 in the cell.", "method": "Plane-wave PAW DFT in our DFT code, with a smooth cutoff centred on 570 eV, a Γ-centred 3×3 mesh, a dipole correction, and Gaussian smearing of 0.02 eV, extrapolated to zero. Slabs and gases were relaxed in r²SCAN+rVV10. RPBE, rev-vdW-DF2 and HSE06 are single points on the r²SCAN+rVV10 structures and lattice, and of those only rev-vdW-DF2 has dispersion. The cell keeps the untreated lattice, so a modified layer can be strained. Energies have no zero-point, thermal or spin–orbit terms, and none is a barrier. Each slab's energy had a search for lower electronic states, spin-polarised ones included (a lighter one in HSE06). Each gas is the lowest of a few shapes, in each functional's own lowest spin, which needn't be the measured ground state.", "starting_surface": "Ge₅₆H₂₄, over 128.0 Å². The slab was cut from the bulk crystal, with 7 atomic layers and an H-capped back. The lowest 2 layers and their H are held.", "search": "Basin hopping with short anneals, on the learned potentials PET-MAD-XS and PET-MAD-S (1.6), which have no spin, tried 17,075 structures, with the added atoms on the surface, in its bonds and beneath it. From the lowest, 200 more were tried on another learned potential. The surface's own atoms could move, but none was added or lost. A structure didn't count if a molecule had come off, if two like added atoms had bonded, if one lay among the held atoms, or if it stood over 6 Å above the starting top. DFT calculated 16 of them and relaxed 14, with PET-MAD-S choosing the optimiser's steps. 4 others went uncalculated, for want of time. The lowest in this cell needn't be the real surface's form, nor one that it can reach.", "known_errors": "This kind's check against measurements passed for structures, and missed for energies and levels. In r²SCAN+rVV10, 25 bond lengths of adatoms on metals, Si and Ge were off by a mean 1.3% (0.03 Å), and the commonest site was right in all 30 layers, though for I on Ni(100) the lowest structure was a rebuilt one, and not the measured overlayer. It overbound H, O, Cl and I on metals by a mean 12% of the bond to the free atom (0.41 eV in 14 cases, against a mark of 8%), and by 28% in the four with a halogen. On those 14, rev-vdW-DF2 erred by 12% and RPBE by 5%. They take the lowest calculated coverage, which can be below the measured one. In r²SCAN+rVV10, eight changes of a work function, ionisation energy or electron affinity were off by a mean 38% (0.51 eV, against a mark of 25%), and 11 of 12 measured signs were right. The largest error was 87% (2.6 eV), for O on diamond, where the search found a rebuilt layer that the real surface needn't have. No binding energy was checked on a semiconductor. Against nine measured enthalpies of reactions among main-group gases, the bare electronic energies were off by a mean 2% (0.16 eV) in r²SCAN+rVV10, 8% in RPBE, 5% in rev-vdW-DF2 and 2% in HSE06. Against four of tungsten's fluorides, which also lack spin–orbit coupling, r²SCAN+rVV10 overbound by a mean 7% (0.9 eV). Removal energies haven't been checked against measurements, and aren't etch rates. They can jump by several eV between coverages, with how well the hole heals. Of about 1,600 whose remaining atoms another calculation also reached, a fifth were over 10% lower with the rest in its lowest known form. RPBE's removal energies can be far below the others'. In one test each on Si, TiN and HfO₂, relaxing the slabs in RPBE at its own volume raised them by 1, 5 and 19% (up to 0.65 eV), which closed under a fifth of that difference. A second search, twice as hard and from another seed, ended over 0.05 eV a cell above or below the first in 3 of 78 plain overlayers, and in 33 of 76 rebuilt layers. Those 33 differed by a median 3% of the mean reaction energy (0.04 eV), and four by over 10%. On the same structures and one k-point, VASP differed from our DFT code by a mean 0.7% in both 173 reaction energies (0.01 eV) and 100 removal energies (0.03 eV). Lower structures can still have been missed. A rebuilt layer's shift of levels depends on the structure that its search ended in, which all the methods share. In 76 such layers a second search moved it by a mean 22% (0.24 eV) in r²SCAN+rVV10, and by up to 2 eV, with a change of sign. It moved 78 plain overlayers' shifts by a mean 4%, and seven of those by 0.05 to 0.5 eV.", "lowest_structure_in_r²SCAN+rVV10": "Back bonds broken in the cell: 12. Added atoms that lie beneath a neighbour: 2. Atoms other than H, N, O, S and halogens that lie over 1.2 Å from the starting places that they best match: 8 Ge (up to 2.5 Å). With so many moved, another matching of the atoms could give far fewer broken and new bonds. New bonds among the surface's own atoms: 4 Ge–Ge.", "reaction_energies_eV (negative is downhill)": [{"reaction": "1/2 O₂(g) → O(surface)", "mean_from_the_starting_surface": {"r²SCAN+rVV10": -2.74, "RPBE": -2.35, "rev-vdW-DF2": -2.64, "HSE06": -2.62}, "methods_on_its_sign": "they agree", "mean_from_8_to_16_in_the_cell": {"r²SCAN+rVV10": -2.77, "RPBE": -2.37, "rev-vdW-DF2": -2.66, "HSE06": -2.67}}, {"reaction": "O(g) → O(surface)", "mean_from_the_starting_surface": {"r²SCAN+rVV10": -5.57, "RPBE": -5.25, "rev-vdW-DF2": -5.72, "HSE06": -5.33}, "methods_on_its_sign": "they agree"}, {"reaction": "H₂O(g) → O(surface) + H₂(g)", "mean_from_the_starting_surface": {"r²SCAN+rVV10": -0.26, "RPBE": 0.01, "rev-vdW-DF2": -0.21, "HSE06": 0.0}, "methods_on_its_sign": "too near zero to tell"}], "taking_off_an_atom": {"about": "The energy to take one atom of the surface into the gas, alone or with ligands from within 5 Å. PET-MAD-S ranked up to 12 unlike atoms that have enough within that reach, mostly with only their own and the nearest others, and DFT relaxed what the easiest of those left behind. That had no further search, so each value is an upper bound on its reaction's energy in this cell. A lone atom was taken from a modified site. Bonds and moves are net changes, since a like atom can drop into the hole. Only these products were tried.", "from_this_surface": [{"leaves_as": "Ge(g)", "its_unpaired_electrons_in_r²SCAN+rVV10": 2, "energy_eV": {"r²SCAN+rVV10": 6.06, "RPBE": 5.28, "rev-vdW-DF2": 5.66, "HSE06": 5.91}, "methods_on_the_sign": "they agree", "bonds_cut": {"Ge–Ge": 1, "Ge–O": 3}, "net_bonds_gained_by_the_rest": {"Ge–O": 3, "Ge–Ge": -1}, "atoms_tried": 4, "largest_move_of_the_rest_Å": 3.2}, {"leaves_as": "GeO(g)", "its_unpaired_electrons_in_r²SCAN+rVV10": 0, "energy_eV": {"r²SCAN+rVV10": 4.89, "RPBE": 3.42, "rev-vdW-DF2": 3.94, "HSE06": 4.73}, "methods_on_the_sign": "they agree", "bonds_cut": {"Ge–Ge": 1, "Ge–O": 2, "O–H": 1}, "net_bonds_gained_by_the_rest": {"O–H": 1, "Ge–O": 2, "Ge–Ge": -1}, "its_ligands": "It had 1 of its 1 ligand already.", "atoms_tried": 9, "largest_move_of_the_rest_Å": 1.48}], "from_the_starting_surface": [{"leaves_as": "GeH(g)", "its_unpaired_electrons_in_r²SCAN+rVV10": 1, "energy_eV": {"r²SCAN+rVV10": 5.78, "RPBE": 4.53, "rev-vdW-DF2": 5.07, "HSE06": 5.62}, "methods_on_the_sign": "they agree", "bonds_cut": {"Ge–Ge": 3}, "its_ligands": "It had 1 of its 1 ligand already.", "atoms_tried": 3, "largest_move_of_the_rest_Å": 1.47, "with_the_rest_in_its_lowest_known_form": {"about": "Another calculation reached a lower structure of the remaining atoms, by taking GeI off the surface with H replaced by I (1 in the cell). Getting there from this one may take several hops, which weren't calculated.", "energy_eV": {"r²SCAN+rVV10": 5.58, "RPBE": 4.3, "rev-vdW-DF2": 4.84, "HSE06": 5.41}}}]}, "the_modified_layer": {"about": "All in r²SCAN+rVV10, as means over each group. For the surface's own atoms, two numbers are the values before and after the modification. Bonds are judged by distance. A back bond joins two of the starting surface's atoms, other than H and terminal groups, and counts as broken once it's 25% longer or another atom has gone into it. ICOHP (more negative for a stronger covalent bond, and not a bond energy) and the bond order ICOBI come from our DFT code's own, still provisional projection, and compare only between bonds of the same elements. Bader's charges are left out where their basins are in doubt. Löwdin's depend on the projection, and show only trends.", "added_atoms": [{"atoms": "8 O, bonded to 1 Ge and 1 H", "height_over_those_Å": 0.55, "Bader_charge_e": -1.25, "Löwdin_charge_e": -0.72, "O–Ge": {"length_Å": 1.767, "ICOHP_eV": -7.65, "ICOBI": 0.81}, "O–H": {"length_Å": 0.981, "ICOHP_eV": -9.21, "ICOBI": 0.73}}, {"atoms": "6 O, bonded to 2 Ge", "height_over_those_Å": 0.48, "Bader_charge_e": -1.27, "Löwdin_charge_e": -0.75, "O–Ge": {"length_Å": 1.771, "ICOHP_eV": -7.57, "ICOBI": 0.78}}, {"atoms": "2 O, bonded to 2 Ge, with at least one of those over 0.6 Å above it", "height_over_those_Å": -0.73, "Bader_charge_e": -1.31, "Löwdin_charge_e": -0.79, "O–Ge": {"length_Å": 1.779, "ICOHP_eV": -7.23, "ICOBI": 0.74}}], "lowest_and_highest_added_atom_over_the_starting_top_Å": [-1.51, 0.58], "mean_distance_to_the_nearest_like_added_atom_Å": {"O": 2.78}, "the_surface's_atoms": [{"atoms": "8 Ge, bonded to 3 O of the added atoms", "rise_Å": 0.74, "Bader_charge_e": [0.31, 1.87], "change_of_Löwdin_charge_e": 1.2, "back_bonds_an_atom": {"before": 3.0, "kept": 1.0, "broken": 2.0}, "kept_back_bonds": {"to": "Ge", "length_Å": [2.447, 2.432], "ICOHP_eV": [-5.22, -5.52], "ICOBI": [0.906, 0.81]}}], "broken_back_bonds_in_the_cell": 12}, "levels_eV": {"about": "The edges are the highest filled and lowest empty levels on the mesh, from the vacuum over the top face. The whole slab's are often states of its untreated back, so the upper half's take only levels with a third or more of their weight above about the starting slab's middle, and can jump by 1 eV or more as a level crosses that share. They are a thin slab's, which may be surface states, and aren't the bulk's ionisation energy or electron affinity.", "edges": {"r²SCAN+rVV10": {"before": {"whole_slab": [-4.92, -3.54], "upper_half": [-4.92, -3.54]}, "after": {"whole_slab": [-6.59, -5.3], "upper_half": [-6.59, -5.3]}}, "HSE06": {"before": {"whole_slab": [-5.09, -3.35], "upper_half": [-5.09, -3.35]}, "after": {"whole_slab": [-6.85, -5.2], "upper_half": [-6.85, -5.2]}}}, "rise_of_the_vacuum_level_over_the_held_atoms'_potential": {"r²SCAN+rVV10": 1.65, "RPBE": 1.52, "rev-vdW-DF2": 1.62, "HSE06": 1.75}}, "other_structures": {"others_that_r²SCAN+rVV10_relaxed_to_within_0.01_to_0.2_eV_a_cell": 2, "some_with_other_sites_or_bonds (which needn't be the next lowest)": [{"r²SCAN+rVV10_energy_above_this_one_eV_a_cell": 0.09, "added_atoms": "8 O bonded to 1 Ge and 1 H; 8 O bonded to 2 Ge. Broken bonds of the surface's own: 12. New ones: 4."}]}, "structure": {"about": "Relaxed in r²SCAN+rVV10, in Cartesian Å, and without its 48 deepest atoms.", "cell": [[11.313, 0.0, 0.0], [0.0, 11.313, 0.0], [0.0, 0.0, 30.0]], "added": ["O 9.82 3.37 13.28", "O 4.16 9.03 13.28", "O 3.30 4.33 13.21", "O 8.95 9.99 13.21", "O 6.73 8.01 13.18", "O 1.07 2.36 13.18", "O 2.30 6.94 13.13", "O 7.96 1.28 13.13", "O 8.43 5.75 12.71", "O 2.78 0.10 12.71", "O 5.60 2.87 12.70", "O 11.25 8.52 12.69", "O 11.18 0.12 12.14", "O 5.52 5.78 12.12", "O 2.24 9.11 11.20", "O 7.90 3.45 11.20"], "others": ["H 8.66 1.89 13.43", "H 3.01 7.55 13.42", "H 7.50 8.60 13.29", "H 1.84 2.95 13.29", "H 2.93 5.24 13.25", "H 8.58 10.90 13.25", "H 10.76 3.09 13.24", "H 5.11 8.74 13.24", "Ge 10.31 9.89 12.09", "Ge 4.65 4.24 12.09", "Ge 1.39 1.01 12.07", "Ge 7.05 6.66 12.07", "Ge 9.23 4.36 11.95", "Ge 3.57 10.02 11.95", "Ge 1.33 7.76 11.90", "Ge 6.98 2.10 11.90", "Ge 10.43 4.80 9.89", "Ge 4.77 10.45 9.89", "Ge 3.77 3.70 9.87", "Ge 9.43 9.36 9.87", "Ge 7.62 7.55 9.87", "Ge 1.96 1.89 9.87", "Ge 6.52 0.90 9.86", "Ge 0.86 6.55 9.86", "Ge 5.74 8.55 8.65", "Ge 0.08 2.90 8.65", "Ge 2.77 5.58 8.64", "Ge 8.42 11.24 8.64", "Ge 8.59 5.73 8.55", "Ge 2.93 0.07 8.54", "Ge 5.58 2.73 8.53", "Ge 11.24 8.39 8.53"]}, "beyond_DFT": {"method": "The RPA is exact exchange and the random-phase approximation's correlation on PBEsol's orbitals, in our DFT code, as single points without spin on the r²SCAN+rVV10 structures, and rSE adds renormalised single excitations. The slabs have one shifted k-point, or 2×2 where that needed a large correction, and 10 Å or more of vacuum, and the response a cutoff of 200 eV, with our DFT code's own corrections for the mesh and that cutoff. A 2×2 mesh moved three such energies by at most 2%, and six with large corrections by 1 to 22% (about 0.02 eV at most). 400 eV moved three on Si(100) by about 1%. These values haven't been checked against measurements.", "k_mesh": "1×1", "reaction": "H₂O(g) → O(surface) + H₂(g)", "mean_from_the_starting_surface_eV": {"RPA": -0.23, "RPA+rSE": -0.48}}, "run_times": ["r²SCAN+rVV10 relaxation of the starting surface in our DFT code, with other functionals' single points (80 atoms): 1,788 s on 16 vCPUs (Intel Xeon).", "r²SCAN+rVV10 relaxations of a gas in our DFT code, with other functionals' single points, 7 runs (1 to 3 atoms): 29 to 800 s each on 8 vCPUs (AMD EPYC).", "relaxations with the treatment undone, on the learned potential PET-MAD-S (1.6): 30 s on 16 vCPUs (Intel Xeon).", "r²SCAN+rVV10 relaxations of the surfaces that products leave behind, in our DFT code, with other functionals' single points (78 atoms): 8,204 s on 16 vCPUs (Intel Xeon).", "HSE06 single points in our DFT code, from r²SCAN+rVV10's states, 2 runs (80 to 96 atoms): 100 to 141 s each on one H100.", "a look for atoms to remove, on the learned potential PET-MAD-S (1.6): 40 s on 16 vCPUs (Intel Xeon).", "basin hopping on the learned potentials PET-MAD-XS and PET-MAD-S (1.6), 2 runs (96 atoms): 2,211 to 3,170 s each on 16 vCPUs (Intel Xeon).", "random changes to structures, with no calculation: 8 s on 4 vCPUs (AMD EPYC).", "relaxations with a learned potential, and not DFT (96 atoms): 27 s on one shared H100.", "r²SCAN+rVV10 relaxations of a coverage's candidates in our DFT code, with other functionals' single points (96 atoms): 17,701 s on 16 vCPUs (Intel Xeon).", "r²SCAN+rVV10 relaxations of the surfaces that products leave behind, in our DFT code, with other functionals' single points (95 atoms): 9,764 s on 32 vCPUs (Intel Xeon).", "the RPA on PBEsol's orbitals, in our DFT code, 4 runs (2 to 96 atoms): 11 to 55 s each on one H100."]}